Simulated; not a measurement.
{"formula": "Ti2VMo", "space_group": "F-43m", "property": "magnetic ground state among collinear orders", "method": {"name": "r²SCAN", "program": "dft", "known_error": "On metals of V to Ni other than oxides and halides in our tests, it told rightly whether a magnet has a net moment or is an antiferromagnet in 82 of 96, made strong magnets' net moments 14% too large on average, and gave moments to 13 of 22 that have no magnetic order. Its competing phases and elements may have used any of our builds. Put on one zero, their energies agreed within 0.13 meV per atom in nine of ten, but about one magnetic run in fifty ended in another state."}, "notes": ["The moments are spins alone, and a site's is that within a sphere whose radius is about 0.4 of its atom's shortest bond.", "A label such as Ti1 counts that element's sites, in the structure's order.", "Moments that are too large can reverse the polarisation's sign, as they do in iron.", "In our tests r²SCAN made most magnetic metals' net moments too large, a few by over half. A weak moment can be several times too large, and even a large one may not be real."], "caution": "Some of these results are doubtful; see the notes after them.", "structure": {"cell": {"a": 6.318}, "sites": [["Ti", "4a", 0, 0, 0], ["Ti", "4c", 0.25, 0.25, 0.25], ["V", "4b", 0.5, 0.5, 0.5], ["Mo", "4d", 0.75, 0.75, 0.75]], "relaxed_in": "r²SCAN", "starting_structure": "a calculated one from the Open Quantum Materials Database"}, "values": {"magnetic_order": "ferrimagnetic", "kind_of_order_is_decided_in_this_method": true, "net_moment_μB_per_formula_unit": 2.85, "magnetisation_T": 0.53, "site_moments_μB": {"Ti1": 0.56, "Ti2": 0.89, "V": 1.32, "Mo": -0.55}, "spin_polarisation_at_fermi_level_percent": -3, "list_of_orders": [{"order": "the ground state's order (spins opposed in none of the Ti1–Ti2 pairs at 2.74 Å, all of the Mo–Ti1 pairs at 2.74 Å and none of the Ti1–V pairs at 3.16 Å)", "energy_meV_per_magnetic_atom": 0}, {"order": "spins opposed in 2/3 of the Ti1–V pairs at 3.16 Å (0.5 μB on only half of the Ti and no moment on Mo)", "energy_meV_per_magnetic_atom": 56}, {"order": "spins opposed in 1/4 of the Ti1–Ti2 pairs at 2.74 Å, 1/4 of the Mo–Ti1 pairs at 2.74 Å and half of the Ti1–V pairs at 3.16 Å (0.2 μB on Ti, 1.0 μB on V and 0.2 μB on Mo)", "energy_meV_per_magnetic_atom": 63}]}, "ground_state": {"method": "r²SCAN", "program": "dft", "energy_above_hull_meV_per_atom": 62}, "notes_on_the_results": {"notes": ["By their coarse meshes of k-points, the list's energies can be several meV off.", "The polarisation is averaged over about 0.1 eV, and is negative since it favours the minority spin.", "This is the lowest state found from 20 collinear starts. The list's distances and energies, per magnetic atom, are from rougher runs with fewer k-points, on the structure relaxed from parallel spins. Some spins of a parallel start turned over by themselves, so there is no relaxed parallel state to compare with. The list leaves out the state without moments, which lies at +83. The atoms that count as magnetic here are half of the Ti and all of the V."]}}